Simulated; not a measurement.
{"formula": "ZnSnSb2", "space_group": "I-42d", "property": "vacancy", "of": {"defect": "Sb vacancy", "charge": 0}, "method": {"name": "r²SCAN+rVV10 supercell, relaxed in a fixed cell", "program": "dft", "known_error": "In 25 pure metals the vacancy's energy was 0.3 eV from the measured one on average and up to 1.1 eV off, and five vacancies other than O's in compounds with a gap were 0.2 to 1.1 eV too low; no alloy or metallic compound was checked, and of magnetic compounds only two oxides, whose O vacancies were 0.3 and 0.9 eV too high."}, "notes": ["It is in a supercell of 64 atoms that repeats every 12.6 Å.", "In the compound the chemical potential of Sb is at most its element's, and wherever it is lower, the vacancy costs less by as much.", "This functional tends to spread holes that may really be localised, with a distortion and a deep level, and no starting structure was made to localise one.", "Only the neutral defect was calculated, though in a crystal with a gap a charged one may cost less.", "The values leave out spin–orbit coupling.", "The remaining notes are on the crystal's structure and ground state.", "With spin–orbit coupling a gap in r²SCAN+rVV10 is usually too narrow, so it needn't be nearer the real one than the gap without."], "caution": "The crystal's structure or ground state is in some doubt; see the notes after the results.", "structure": {"cell": {"a": 6.277, "c": 12.607}, "sites": [["Zn", "4a", 0, 0, 0], ["Sn", "4b", 0, 0, 0.5], ["Sb", "8d", 0.2234, 0.25, 0.125]], "relaxed_in": "r²SCAN+rVV10", "starting_structure": "a calculated one from the Materials Project"}, "values": {"formation_energy_with_its_atom_put_in_its_element_eV": 1.69, "the_same_with_no_atom_moved_eV": 2.7, "element_as": "rhombohedral Sb (space group R-3m)", "change_of_net_moment_muB": null}, "ground_state": {"method": "r²SCAN+rVV10", "program": "dft", "energy_above_hull_meV_per_atom": 0, "magnetic_order": "none"}, "notes_on_the_results": {"notes": ["Relaxing moves the nearest atoms: 2 Zn by 0.41 Å outwards on average; 2 Sn by 0.57 Å inwards on average. The only distance that shortens by 0.4 Å or more, to under 3.6 Å, is Sn–Sn, from 4.45 to 3.60 Å.", "It has no moment in this cell, where both spins share an odd number of electrons equally, though a lone vacancy would have at least one unpaired. The crystal's gap in r²SCAN+rVV10 is 0.25 eV, and the vacancy leaves 1.0 holes in the valence band or near it. Its filled levels lie in the valence band or near it, so any electrons that it frees lie that low, which doesn't rule out a deep donor. Electrons or holes crowd the band of so small a cell, and an estimate of that, 0.08 eV, has been taken off the energy.", "A learned potential (PET-OMat) gave DFT its first guess, and found no other low minimum by pushing the atoms around this vacancy. From the undistorted crystal, DFT reached the same energy.", "The remaining notes are on the crystal's structure and ground state.", "In r²SCAN+rVV10, a gap as narrow as this crystal's is often half the real one, or less."]}, "run_times": {"this_property": ["The learned potential PET-OMat, relaxations of a supercell with a vacancy (63 atoms, 1 defect position): 35 s on 16 vCPUs (AMD EPYC).", "r²SCAN+rVV10 relaxation in a fixed cell, 3 runs (9 k-points): from 62 s (64 atoms, 5 steps) to 80 s (63 atoms, 5 steps) on 16 vCPUs (AMD EPYC), summing to 3.7 min.", "r²SCAN+rVV10 single point, 6 runs (63 atoms): from 37 s (9 k-points) to 1.8 min (9 k-points, spin-polarised) on 16 vCPUs, summing to 8.3 min.", "r²SCAN+rVV10 single point (8 atoms, 72 k-points): 11 s on 4 vCPUs (AMD EPYC).", "Together these used 3.4 vCPU-hours.", "Its runs, timed or not, include those on the perfect crystal, but not any shared ones behind its element's energy."]}}